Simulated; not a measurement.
{"formula": "VNi6Pd", "space_group": "P4/mmm", "property": "magnetic moments under pressure", "method": {"name": "r²SCAN, from cells of slightly less and more volume with the shape and atoms relaxed, at 0 K", "program": "dft", "known_error": "In our tests of r²SCAN on three strongly magnetic metals, the net moment's fall with pressure was within 12% of the measured one in two of them, but three times too small in YFe₂, and in 29 crystals whose d ln m/d ln V was 1 or more, another meta-GGA found no magnetic order in half, and typically differed by a factor of two in the rest."}, "caution": "The crystal's structure or ground state is in some doubt; see the notes after the results.", "structure": {"cell": {"a": 5.084, "c": 3.485}, "sites": [["V", "1a", 0, 0, 0], ["Ni", "2f", 0, 0.5, 0], ["Ni", "4k", 0.241, 0.241, 0.5], ["Pd", "1c", 0.5, 0.5, 0]], "relaxed_in": "r²SCAN", "starting_structure": "a calculated one from the Alexandria database"}, "values": {"log_moment_slope_with_log_volume": 6.98, "hydrostatic_bulk_modulus_GPa": 215}, "ground_state": {"method": "r²SCAN", "program": "dft", "energy_above_hull_meV_per_atom": 60, "magnetic_order": "ferrimagnetic", "kind_of_order_is_decided_in_this_method": false}, "notes_on_the_results": {"notes": ["With 2% less and more volume (steps of 0.02 in ln V), and the shape and atoms relaxed, in the same magnetic order, the pressure changes by +4.54 and −4.06 GPa, which is a bulk modulus of 215 GPa. Each 1% of volume changes a by 0.33% and c by 0.34%.", "The integral of the spin density's size, which is 0.32 μB per atom, changes by −13.15% when squeezed and by +14.78% when stretched, so d ln m/d ln V is 6.98. The net moment changes by −0.086 and +0.089 μB per formula unit.", "The remaining notes are on the crystal's structure and ground state.", "The magnetic order is undecided, since the lowest states are too close to rank with confidence. DFT often gives a metal weak moments that the real one lacks, so this one's may not be real."]}, "run_times": {"this_property": ["r²SCAN relaxation in a fixed cell, 7 runs (8 atoms, 980 k-points, spin-polarised): from 11 s to 41 s (both of those: 3 steps) on 16 vCPUs, summing to 2.8 min."]}}